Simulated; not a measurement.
{"formula": "BaOs2Si2", "space_group": "Fddd", "property": "Bader charges", "method": {"name": "r²SCAN, with Bader's analysis of the density", "program": "our DFT code", "known_error": "In our tests on over 100 crystals, our DFT code's and VASP's mean charges of an element differed by 0.01 e in the median, and by about 0.3 e at most, in perchlorates, where our DFT code's match a calculation with all the electrons."}, "notes": ["A Bader charge is not an oxidation state: in a salt it's usually smaller, and in an alloy it also counts how the atoms share the space.", "Our own script averages the atoms' charges, and gives any maximum of the density on a bond between two like atoms of a non-metal or metalloid to those atoms.", "Electrons between the atoms, as in an electride, count as an atom's unless the density has a maximum there.", "The values leave out spin–orbit coupling."], "values": {"mean_charges_e": {"Ba": 1.33, "Os": -1.66, "Si": 1.0}, "mean_basin_volumes_Å3": {"Ba": 24.6, "Os": 25.8, "Si": 13.2}}, "structure": {"origin_choice": 2, "cell": {"a": 6.49, "b": 10.366, "c": 12.191}, "sites": [["Ba", "8a", 0.125, 0.125, 0.125], ["Os", "16g", 0.125, 0.125, 0.4994], ["Si", "16f", 0.125, 0.4489, 0.125]], "relaxed_in": "r²SCAN", "starting_structure": "a calculated one, made by putting other elements into a structure from the Materials Project or the Crystallography Open Database and relaxing it with the learned potential PET-OMat"}, "ground_state": {"method": "r²SCAN", "program": "our DFT code", "energy_above_hull_meV_per_atom": 0, "magnetic_order": "none"}, "run_times": {"this_property": ["Our DFT code, r²SCAN single point with Bader charges (10 atoms, 432 k-points): 81 s on 4 vCPUs (Intel Xeon)."]}}